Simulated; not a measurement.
{"formula": "KCoF3", "space_group": "Pm-3m", "property": "relaxed structure and ground state", "method": {"name": "rev-vdW-DF2", "program": "VASP 6.6.1", "in_general": "The crystal is relaxed with density functional theory in VASP, a plane-wave PAW code, using rev-vdW-DF2, a nonlocal van der Waals functional, with spin. DFT starts from a learned potential's guess (PET-MAD or PET-OMat) where that lies near the starting structure, and from the starting structure too where the guess goes far. A few collinear magnetic orders are tried wherever a moment survives, and the relaxation keeps the starting symmetry unless such an order lowers it. All this is at 0 K, for perfectly ordered crystals, without zero-point energy, spin–orbit coupling or a Hubbard U. VASP gives the energies, forces and stresses, and our own optimiser moves the atoms and the cell, with the stress corrected for the finite cutoff.", "caveats": ["This functional's exchange is a GGA's, which makes a magnetic insulator's gap far too narrow, or closes it. In our test rev-vdW-DF2 gave NiCl₂ 1.0 eV, where HSE06 gave 4.2."]}, "notes": ["This functional's exchange is a GGA's, which makes a magnetic insulator's gap far too narrow, or closes it. In our test rev-vdW-DF2 gave NiCl₂ 1.0 eV, where HSE06 gave 4.2."], "structure": {"cell": {"a": 4.067}, "sites": [["K", "1a", 0, 0, 0], ["Co", "1b", 0.5, 0.5, 0.5], ["F", "3c", 0, 0.5, 0.5]], "relaxed_in": "rev-vdW-DF2", "starting_structure": "a measured one from the Crystallography Open Database", "before_relaxation": {"space_group": "Pm-3m", "cell": {"a": 4.071}, "sites": [["K", "1a", 0, 0, 0], ["Co", "1b", 0.5, 0.5, 0.5], ["F", "3c", 0, 0.5, 0.5]]}}, "values": {"volume_Å3_per_atom": 13.45, "density_g_per_cm3": 3.83, "formation_energy_eV_per_atom": -2.301, "band_gap_eV": 0.51, "least_direct_gap_eV": 0.53, "magnetic_order": "antiferromagnetic", "net_spin_moment_μB_per_formula_unit": 0.0, "largest_atomic_spin_moment_μB": 2.47}, "measured": ["Measured at an unlisted temperature: a = 4.071 Å (Knox, Acta Crystallographica 14, 583, 1961; COD 2310428). The relaxed volume is 0.3% smaller."], "notes_on_the_results": {"notes": ["Relaxed KCoF₃: space group Pm-3m, 5 atoms in the primitive cell, 13.45 Å³ per atom, 3.83 g/cm³", "Neighbours: K has 12 F at 2.88 Å [KF₁₂ cuboctahedron]. Co has 6 F at 2.03 Å [CoF₆ octahedron]. F has 2 Co at 2.03 Å (180° apart) and 4 K at 2.88 Å. The shortest K–Co distance is 3.52 Å.", "Formation energy: −2.301 eV per atom, from bcc K (space group Im-3m), ferromagnetic hcp Co (space group P6_3/mmc) and F₂ molecules.", "Magnetism: antiferromagnetic, with no net moment. Spins are opposed in all of the Co–Co pairs at 4.07 Å and in none at 5.75 Å. The spins form alternating (111) layers, 2.3 Å apart. The pairs that F bridges at over 140° are Co–F–Co at 4.07 Å (180°), all opposed. The moments within atomic spheres, whose radii are about 0.4 of each atom's shortest bond and so grow with it, are Co ±2.47 μB.", "This is the lowest state found from 19 collinear starts. On one structure close to the final one, rougher runs with fewer k-points give the states these energies in meV per Co, by the share of Co–Co pairs that are opposed: this order (all at 4.07 Å), −134; 2/3 at 4.07 Å, −31; 1/3 at 4.07 Å, −31; parallel, 0. With each relaxed and with the full k-points, this state lies 133 meV per Co below parallel spins. In the list, the states at −31 and 0 are metals.", "The starting symmetry leaves electrons in a partly filled degenerate level, so strains that split it were tried too, and led to this state. Parallel spins weren't found with it split alike, so the difference between the two isn't a coupling of spins alone, and isn't counted as one.", "Band gap (rev-vdW-DF2): 0.51 eV, indirect. The least direct gap is 0.53 eV. That is in the zone of the magnetic cell, which is twice as large as the crystal's primitive cell and folds its bands."]}, "run_times": {"this_calculation": ["VASP, rev-vdW-DF2 single point, 22 runs: from 11 s (5 atoms, 256 k-points, light settings) to 2.2 min (10 atoms, 196 k-points, spin-polarised) on 16 vCPUs, summing to 20 min.", "VASP, rev-vdW-DF2 single point, 2 runs (20 atoms, spin-polarised): 4.4 min (64 k-points, light settings) and 10 min (192 k-points) on 32 vCPUs (AMD EPYC).", "The learned potential PET-OMat, finite-difference Hessian to precondition DFT's relaxation, 5 runs: from 8 s (10 atoms) to 14 s (20 atoms) on 4 vCPUs (Intel Xeon), summing to 52 s.", "VASP, rev-vdW-DF2 relaxation, 4 runs (spin-polarised): from 81 s (5 atoms, 250 k-points, 3 steps) to 24 min (10 atoms, 144 k-points, 5 steps) on 16 vCPUs, summing to 49 min.", "VASP, rev-vdW-DF2 relaxation (20 atoms, 72 k-points, spin-polarised, 6 steps): 28 min on 32 vCPUs (AMD EPYC).", "VASP, rev-vdW-DF2 single point with band energies (10 atoms, 196 k-points, bands at 124 k-points, spin-polarised): 4.8 min on 16 vCPUs (Intel Xeon).", "Together these used 42 vCPU-hours."]}}